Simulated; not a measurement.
{"formula": "Ba3Zr2O7", "space_group": "I4/mmm", "property": "surface energy and band edges", "of": {"face": "(0 0 1)", "termination": "O, with Ba at 0.15 Å beneath it as cut"}, "method": {"name": "r²SCAN on a slab, with HSE06 for the band edges that are marked so", "program": "dft", "known_error": "In our tests on ten faces, ionisation energies were on average 0.4 eV off in HSE06 and 0.8 in r²SCAN, and up to 1.1 and 1.7 too low (MgO), and seven faces' affinities 0.3 and 0.4 eV off on average, and up to 0.9 and 1.2; the surface energy is untested."}, "notes": ["The cut breaks 11.3 Ba–O (2.64 Å) bonds per nm², for the two new faces together.", "The slab is bare and stoichiometric. A learned potential (PET-OMat) chose its cut and starting positions, from which r²SCAN relaxed it, with its middle held. A reconstruction may have been missed.", "The remaining notes are on the crystal's structure and ground state.", "The gap in r²SCAN is typically 20 to 30% too narrow, by our tests."], "values": {"surface_energy_J_per_m2": 0.59, "ionisation_energy_eV": 4.05, "electron_affinity_eV": 0.33, "ionisation_energy_hse06_eV": 4.69, "electron_affinity_hse06_eV": 0.0, "tensile_surface_stress_averaged_over_directions_N_per_m": 1.4, "outer_atoms_move_out_from_slab_middle_A": {"O": -0.03}}, "structure": {"cell": {"a": 4.204, "c": 21.853}, "sites": [["Ba", "2a", 0, 0, 0], ["Ba", "4e", 0, 0, 0.186], ["Zr", "4e", 0, 0, 0.4027], ["O", "2b", 0, 0, 0.5], ["O", "4e", 0, 0, 0.307], ["O", "8g", 0, 0.5, 0.0962]], "relaxed_in": "r²SCAN", "starting_structure": "a calculated one from the Materials Project", "slab": {"atoms": 24, "thickness_A": 21.9, "surface_cell": {"a": 4.2, "b": 4.2, "gamma": 90.0}}}, "ground_state": {"method": "r²SCAN", "program": "dft", "energy_above_hull_meV_per_atom": 0, "magnetic_order": "none"}, "run_times": {"this_property": ["The learned potential PET-OMat, first guess at the structure, which DFT may not use (12 atoms): 9 s on 4 vCPUs (AMD EPYC).", "The learned potential PET-OMat, screening and relaxations of candidate slabs, 3 runs (at most 128 atoms): from 72 s (1 face) to 5.2 min (14 faces) on 16 vCPUs (AMD EPYC), summing to 8.2 min.", "r²SCAN relaxation in a fixed cell, 2 runs (16 k-points, cell with vacuum): 8 s (12 atoms, 4 steps) and 13 s (24 atoms, 3 steps) on 4 vCPUs (AMD EPYC).", "r²SCAN relaxation in a fixed cell, 4 runs (cell with vacuum): from 20 s (48 atoms, 6 k-points, 7 steps) to 56 s (96 atoms, 4 k-points, 10 steps) on 16 vCPUs (AMD EPYC), summing to 2.6 min.", "r²SCAN single point, 7 runs: from 6 s (12 atoms, 9 k-points, cell with vacuum) to 31 s (60 atoms, 3 k-points, cell with vacuum) on 4 vCPUs (AMD EPYC), summing to 85 s.", "r²SCAN single point, 5 runs (cell with vacuum): from 13 s (48 atoms, 6 k-points) to 44 s (72 atoms, 8 k-points) on 16 vCPUs (AMD EPYC), summing to 2.0 min.", "r²SCAN single point with band energies, 3 runs (cell with vacuum): from 11 s (24 atoms, 25 k-points, bands at 23 k-points) to 77 s (72 atoms, 8 k-points, bands at 18 k-points) on 16 vCPUs (AMD EPYC), summing to 2.6 min.", "r²SCAN single point with band energies, 2 runs (12 atoms, bands at 1 k-point): 5 s (25 k-points) and 5 s (49 k-points) on 4 vCPUs (AMD EPYC).", "HSE06 single point with band energies (12 atoms, 25 k-points, bands at 5 k-points): 13 s on 16 vCPUs (AMD EPYC).", "HSE06 single point, 3 runs (cell with vacuum): from 19 s (12 atoms, 9 k-points) to 27 min (48 atoms, 6 k-points) on 16 vCPUs (AMD EPYC), summing to 38 min.", "Together these used 14 vCPU-hours.", "These runs were for 3 cuts of its faces together."]}}